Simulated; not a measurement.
{"formula": "Hf5Sn3", "space_group": "P6_3/mcm", "property": "relaxed structure and ground state", "method": {"name": "r²SCAN", "program": "VASP 6.6.1", "in_general": "The crystal is relaxed with density functional theory in VASP, a plane-wave PAW code, using r²SCAN, a meta-GGA functional, with spin. DFT starts from a learned potential's guess (PET-MAD or PET-OMat) where that lies near the starting structure, and from the starting structure too where the guess goes far. A few collinear magnetic orders are tried wherever a moment survives, and the relaxation keeps the starting symmetry unless such an order lowers it. All this is at 0 K, for perfectly ordered crystals, without zero-point energy, spin–orbit coupling, a Hubbard U or long-range dispersion forces. VASP gives the energies, forces and stresses, and our own optimiser moves the atoms and the cell, with the stress corrected for the finite cutoff.", "caveats": ["Grey tin, the reference for Sn, really lies about 0.02 eV per atom below white tin, the metal (Mehl et al., arXiv:2010.07168), and r²SCAN makes that 0.13. So a metal's formation energy can be about 0.1 eV too high for each Sn atom, as our fit to measured intermetallics also finds, with a wide scatter. That changes its energy above competing phases only as far as elemental Sn is one of those competing phases.", "In tests, the formation energies of hafnium's oxides and nitrides differed by up to 0.07 eV per atom between programs that used the same functional."]}, "notes": ["Grey tin, the reference for Sn, really lies about 0.02 eV per atom below white tin, the metal (Mehl et al., arXiv:2010.07168), and r²SCAN makes that 0.13. So a metal's formation energy can be about 0.1 eV too high for each Sn atom, as our fit to measured intermetallics also finds, with a wide scatter. That changes its energy above competing phases only as far as elemental Sn is one of those competing phases."], "values": {"volume_Å3_per_atom": 21.77, "density_g_per_cm3": 11.9, "formation_energy_eV_per_atom": -0.438, "cohesive_energy_eV_per_atom": 5.66, "band_gap_eV": 0.0, "magnetic_order": "none"}, "structure": {"cell": {"a": 8.399, "c": 5.701}, "sites": [["Hf", "4d", "1/3", "2/3", 0], ["Hf", "6g", 0.2456, 0, 0.25], ["Sn", "6g", 0.6076, 0, 0.25]], "relaxed_in": "r²SCAN", "starting_structure": "a measured one from the Crystallography Open Database", "before_relaxation": {"space_group": "P6_3/mcm", "cell": {"a": 8.376, "c": 5.737}, "sites": [["Hf", "4d", "1/3", "2/3", 0], ["Hf", "6g", 0.24, 0, 0.25], ["Sn", "6g", 0.615, 0, 0.25]]}}, "measured": ["Measured at an unlisted temperature: a = 8.376 Å and c = 5.737 Å (Monatshefte für Chemie 91, 1174, 1960; COD 1523285). The relaxed volume is 0.1% smaller. In the measured cell, the relaxed fractional coordinates put every atom within 0.07 Å of its measured place."], "notes_on_the_results": {"notes": ["Relaxed Hf₅Sn₃: space group P6_3/mcm, 16 atoms in the primitive cell, 21.77 Å³ per atom, 11.90 g/cm³", "Neighbours: Hf1 has 8 Hf (2 at 2.85 and 6 at 3.53 Å) and 6 Sn at 2.95 Å. Hf2 has 5 Sn (2 at 2.88, 1 at 3.04 and 2 at 3.11 Å) and 10 Hf (4 at 3.52, 4 at 3.53 and 2 at 3.57 Å). Sn has 9 Hf at 2.88 to 3.11 Å and 2 Sn at 3.38 Å.", "Formation energy: −0.438 eV per atom, from hcp Hf (space group P6_3/mmc) and grey Sn (space group Fd-3m).", "Cohesive energy: 5.66 eV per atom, from free atoms. The elements' own are Hf 6.43, Sn 3.22. These all leave out spin–orbit coupling, which usually lowers a free atom's energy more than a bound one's, and so would probably lower the crystal's cohesive energy.", "Magnetism: no moments. No lower state came from starting with parallel spins.", "Band gap (r²SCAN): none, so it is a metal. The density of states at the Fermi level, averaged over about 0.1 eV, is 0.45 per eV per atom."]}, "run_times": {"this_calculation": ["VASP, r²SCAN single point, 3 runs (16 atoms, light settings): from 6.9 min (96 k-points) to 16 min (96 k-points, spin-polarised) on 4 vCPUs (AMD EPYC), summing to 31 min.", "VASP, r²SCAN single point (16 atoms, 175 k-points): 3.2 min on 16 vCPUs (AMD EPYC).", "The learned potential PET-OMat, finite-difference Hessian to precondition DFT's relaxation, 2 runs (16 atoms): 7 to 8 s each on 4 vCPUs (AMD EPYC).", "VASP, r²SCAN relaxation, 2 runs (16 atoms): 5.1 min (96 k-points, 3 steps) and 21 min (175 k-points, 9 steps) on 16 vCPUs (AMD EPYC).", "VASP, r²SCAN single point with band energies (16 atoms, 175 k-points, bands at 64 k-points): 10 min on 16 vCPUs (AMD EPYC).", "Together these used 13 vCPU-hours."]}}